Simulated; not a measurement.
{"material": "amorphous Si₁₈Ga₇Se₅₆.₂Te₁₈.₈", "family": "chalcogenide glasses", "design": {"Ge": 0, "As": 0, "Sb": 0, "Si": 18, "Ga": 7, "chalcogens": {"Se": 75, "Te": 25}}, "nominal_atomic_percent": {"Si": 18, "Ga": 7, "Se": 56.25, "Te": 18.75}, "method": "A learned potential (a NEP fitted to r²SCAN-D3) cooled 16 melts of about 400 atoms from 1400 K at 0.5 K/ps in LAMMPS. The melts were cooled under 0.1 GPa, which was then released. The densities and neighbours are the potential's, at 300 K, over the 16 that stayed amorphous. The mean coordination counts an atom's neighbours, which lie within 1.18 times the sum of the covalent radii. The neighbours are counted in the same way. The rest are means over small cells, which the potential quenched faster. r²SCAN-D3 in the DFT code relaxed the atoms without spin, in a cell whose volume the potential had set, and HSE06 was run on the result. A gap lies between a cell's highest filled and lowest empty levels at Γ. The gap without tail states leaves about four orbitals per hundred atoms out of each band. The formation energy is from the elements' crystals, with no correction. The quench is many orders of magnitude faster than any real melt's, and the glass has no hydrogen or pores, so a deposited film may be denser or lighter. This composition may crystallise or unmix when it is really melted. In tests r²SCAN-D3 lowered the potential's resting cells by 20 to 75 meV/atom, so the potential's structures are approximate.", "check_against_measurements": {"summary": "This method's density was compared with 44 bulk chalcogenide glasses. It was 5% low on average and 12% low at worst, and a change between any two was off by 4.4% (root mean square). Between like glasses of one series it did no better than keeping the volume of an atom constant. The error follows the composition, for a reason that is unchecked. Ge–As–Se glasses with at most 25% Ge and at least 60% Se were 6 to 10% too light and GeS₂ 12%, while selenides with 33 to 40% Ge were within 2%, glasses with Ga within about 3%, and tellurides 0 to 5% too light. The number density is the same quantity over the known mean mass, so it has the same errors. No deposited film was compared, and nor was any gap, formation energy or coordination number.", "properties": {"density": {"bar": "met", "least_change_taken_as_resolved": "13%"}, "number density": {"bar": "met", "least_change_taken_as_resolved": "13%"}}}, "density_g_per_cm3": {"mean": 3.969, "standard_error": 0.014}, "atoms_per_nm3": {"mean": 30.536, "standard_error": 0.105}, "mean_coordination": {"mean": 2.54, "standard_error": 0.003}, "formation_energy_ev_per_atom": {"mean": -0.283, "standard_error": 0.006}, "r2scan_gap_ev": {"mean": 0.568, "standard_error": 0.132}, "r2scan_gap_without_tail_states_ev": {"mean": 1.596, "standard_error": 0.038}, "hse06_gap_ev": {"mean": 0.874, "standard_error": 0.198}, "hse06_gap_without_tail_states_ev": {"mean": 2.088, "standard_error": 0.037}, "each_glass_density_g_per_cm3": [4.045, 3.933, 3.955, 3.965, 4.053, 3.988, 3.971, 4.035, 3.883, 3.856, 4.01, 3.99, 3.991, 3.969, 3.917, 3.946], "neighbours": {"Ga": {"Si": {"number": 0.002, "distance_angstrom": 2.618}, "Se": {"number": 3.654, "distance_angstrom": 2.432}, "Te": {"number": 0.346, "distance_angstrom": 2.644}}, "Si": {"Ga": {"number": 0.001, "distance_angstrom": 2.618}, "Si": {"number": 0.002, "distance_angstrom": 2.411}, "Se": {"number": 3.901, "distance_angstrom": 2.289}, "Te": {"number": 0.097, "distance_angstrom": 2.544}}, "Se": {"Ga": {"number": 0.455, "distance_angstrom": 2.432}, "Si": {"number": 1.248, "distance_angstrom": 2.289}, "Se": {"number": 0.068, "distance_angstrom": 2.394}, "Te": {"number": 0.267, "distance_angstrom": 2.58}}, "Te": {"Ga": {"number": 0.129, "distance_angstrom": 2.644}, "Si": {"number": 0.093, "distance_angstrom": 2.544}, "Se": {"number": 0.802, "distance_angstrom": 2.58}, "Te": {"number": 1.072, "distance_angstrom": 2.793}}}, "small_cells": {"asked": 6, "relaxed": 6, "with_hse06": 6, "whose_relaxation_ended_early": 0, "with_crystalline_order": 0}, "run_times": ["a learned potential's quench at 0.5 K/ps in LAMMPS, 4 melts to a run, 4 runs (400 atoms): 4,539 to 4,726 s each on 4 vCPUs (AMD EPYC, Intel Xeon).", "a learned potential's quench of 6 small cells in LAMMPS (80 atoms): 264 s on 4 vCPUs (AMD EPYC).", "r²SCAN-D3 relaxation, 6 runs (77 to 82 atoms): 179 to 562 s each on 16 vCPUs (AMD EPYC, Intel Xeon).", "r²SCAN-D3 single point, 6 runs (77 to 82 atoms): 9 to 19 s each on 16 vCPUs (AMD EPYC, Intel Xeon).", "HSE06 single point, 6 runs (77 to 82 atoms): 26 to 47 s each on 16 vCPUs (AMD EPYC, Intel Xeon)."]}